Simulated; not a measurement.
{"formula": "C32H22As2N4O2", "space_group": "P-1", "property": "electric field gradients and quadrupole couplings", "method": {"name": "r²SCAN+rVV10", "program": "dft", "known_error": "In our tests on 74 crystals, 83 quadrupole couplings of various elements lay typically 10% from the measured ones, and within 25% four times in five, though small ones can be far off."}, "notes": ["The gradients are for atoms at rest. Vzz is the tensor's principal value of largest size. A coupling is the size of eQVzz/h, for the isotope's tabulated quadrupole moment Q (Stone, IAEA, INDC(NDS)-0833, 2021). A site's number counts its element's sites in the structure's order.", "Our tests had no ²H, and no ¹⁴N in a molecule. Where water or a CH₃, NH₃ or NH₄ group turns, a measured coupling is an average, and can be far smaller.", "The remaining notes are on the crystal's structure and ground state.", "In a crystal of molecules, the gap in r²SCAN+rVV10 was typically 35 to 45% narrower than by G₀W₀ in our tests."], "caution": "Some of these results are doubtful; see the notes after them.", "values": {"sites": {"C1": {"Vzz_1e21_V_per_m2": 3.03, "asymmetry": 0.61}, "C2": {"Vzz_1e21_V_per_m2": 2.92, "asymmetry": 0.11}, "C3": {"Vzz_1e21_V_per_m2": 3.2, "asymmetry": 0.58}, "C4": {"Vzz_1e21_V_per_m2": 3.25, "asymmetry": 0.39}, "C5": {"Vzz_1e21_V_per_m2": 2.93, "asymmetry": 0.09}, "C6": {"Vzz_1e21_V_per_m2": -1.92, "asymmetry": 1.0}, "C7": {"Vzz_1e21_V_per_m2": 3.48, "asymmetry": 0.24}, "C8": {"Vzz_1e21_V_per_m2": 3.42, "asymmetry": 0.6}, "C9": {"Vzz_1e21_V_per_m2": 3.19, "asymmetry": 0.18}, "C10": {"Vzz_1e21_V_per_m2": -2.16, "asymmetry": 0.68}, "C11": {"Vzz_1e21_V_per_m2": 2.76, "asymmetry": 0.14}, "C12": {"Vzz_1e21_V_per_m2": 3.44, "asymmetry": 0.5}, "C13": {"Vzz_1e21_V_per_m2": 3.25, "asymmetry": 0.07}, "C14": {"Vzz_1e21_V_per_m2": 2.9, "asymmetry": 0.13}, "C15": {"Vzz_1e21_V_per_m2": 3.11, "asymmetry": 0.07}, "C16": {"Vzz_1e21_V_per_m2": 3.37, "asymmetry": 0.06}, "H1": {"Vzz_1e21_V_per_m2": 2.77, "asymmetry": 0.07, "isotope": "2H", "quadrupole_coupling_size_MHz": 0.191, "highest_NQR_line_MHz": 0.147}, "H2": {"Vzz_1e21_V_per_m2": 2.77, "asymmetry": 0.08, "isotope": "2H", "quadrupole_coupling_size_MHz": 0.192, "highest_NQR_line_MHz": 0.147}, "H3": {"Vzz_1e21_V_per_m2": 2.7, "asymmetry": 0.07, "isotope": "2H", "quadrupole_coupling_size_MHz": 0.187, "highest_NQR_line_MHz": 0.143}, "H4": {"Vzz_1e21_V_per_m2": 2.83, "asymmetry": 0.04, "isotope": "2H", "quadrupole_coupling_size_MHz": 0.195, "highest_NQR_line_MHz": 0.149}, "H5": {"Vzz_1e21_V_per_m2": 2.85, "asymmetry": 0.06, "isotope": "2H", "quadrupole_coupling_size_MHz": 0.197, "highest_NQR_line_MHz": 0.151}, "H6": {"Vzz_1e21_V_per_m2": 2.84, "asymmetry": 0.07, "isotope": "2H", "quadrupole_coupling_size_MHz": 0.196, "highest_NQR_line_MHz": 0.151}, "H7": {"Vzz_1e21_V_per_m2": 2.73, "asymmetry": 0.06, "isotope": "2H", "quadrupole_coupling_size_MHz": 0.189, "highest_NQR_line_MHz": 0.144}, "H8": {"Vzz_1e21_V_per_m2": 2.76, "asymmetry": 0.07, "isotope": "2H", "quadrupole_coupling_size_MHz": 0.191, "highest_NQR_line_MHz": 0.147}, "H9": {"Vzz_1e21_V_per_m2": 2.89, "asymmetry": 0.05, "isotope": "2H", "quadrupole_coupling_size_MHz": 0.2, "highest_NQR_line_MHz": 0.153}, "H10": {"Vzz_1e21_V_per_m2": 2.76, "asymmetry": 0.06, "isotope": "2H", "quadrupole_coupling_size_MHz": 0.191, "highest_NQR_line_MHz": 0.146}, "H11": {"Vzz_1e21_V_per_m2": 2.86, "asymmetry": 0.07, "isotope": "2H", "quadrupole_coupling_size_MHz": 0.198, "highest_NQR_line_MHz": 0.151}, "As": {"Vzz_1e21_V_per_m2": 7.12, "asymmetry": 0.98, "isotope": "75As", "quadrupole_coupling_size_MHz": 53.5, "highest_NQR_line_MHz": 30.7}, "O": {"Vzz_1e21_V_per_m2": 12.6, "asymmetry": 0.38, "isotope": "17O", "quadrupole_coupling_size_MHz": 7.79, "highest_NQR_line_MHz": 2.28}, "N1": {"Vzz_1e21_V_per_m2": -9.71, "asymmetry": 0.32, "isotope": "14N", "quadrupole_coupling_size_MHz": 4.8, "highest_NQR_line_MHz": 3.98}, "N2": {"Vzz_1e21_V_per_m2": -9.83, "asymmetry": 0.32, "isotope": "14N", "quadrupole_coupling_size_MHz": 4.86, "highest_NQR_line_MHz": 4.03}}}, "structure": {"cell": {"a": 8.23, "b": 8.873, "c": 9.774, "alpha": 70.56, "beta": 72.34, "gamma": 73.68}, "sites": [["C", "2i", 0.0295, 0.3292, 0.1511], ["C", "2i", 0.0988, 0.2741, 0.2756], ["C", "2i", 0.1072, 0.0743, 0.1144], ["C", "2i", 0.1693, 0.1083, 0.3238], ["C", "2i", 0.1749, 0.0056, 0.2409], ["C", "2i", 0.1977, 0.1841, 0.5317], ["C", "2i", 0.2232, 0.0589, 0.4656], ["C", "2i", 0.2345, 0.1475, 0.6698], ["C", "2i", 0.2745, 0.6162, 0.1438], ["C", "2i", 0.2902, 0.5132, 0.284], ["C", "2i", 0.2884, 0.9007, 0.5414], ["C", "2i", 0.3229, 0.8768, 0.6787], ["C", "2i", 0.4038, 0.7051, 0.0593], ["C", "2i", 0.4335, 0.4964, 0.3391], ["C", "2i", 0.4348, 0.4194, 0.7481], ["C", "2i", 0.4512, 0.3136, 0.8873], ["H", "2i", 0.0336, 0.5438, 0.8847], ["H", "2i", 0.113, -0.0016, 0.0451], ["H", "2i", 0.1618, 0.6324, 0.1006], ["H", "2i", 0.2098, 0.2421, 0.7248], ["H", "2i", 0.229, 0.8759, 0.272], ["H", "2i", 0.3088, 0.7976, 0.4976], ["H", "2i", 0.3207, 0.4375, 0.7064], ["H", "2i", 0.3718, 0.7544, 0.7416], ["H", "2i", 0.3515, 0.2439, 0.9536], ["H", "2i", 0.3891, 0.7922, 0.9532], ["H", "2i", 0.442, 0.4176, 0.4496], ["As", "2i", 0.1105, 0.3947, 0.4072], ["O", "2i", 0.1005, 0.4983, 0.5714], ["N", "2i", 0.0335, 0.232, 0.0701], ["N", "2i", 0.2969, -0.0046, 0.7431]], "relaxed_in": "r²SCAN+rVV10", "starting_structure": "a measured one from the Crystallography Open Database"}, "ground_state": {"method": "r²SCAN+rVV10", "program": "dft", "energy_above_hull_meV_per_atom": 271, "magnetic_order": "none"}, "notes_on_the_results": {"notes": ["By Löwdin's projections, As's p orbital along the axis of Vzz holds 0.78 electrons, and the two across it 0.79 each on average. These counts move charge from anions to cations, so they compare only between sites with like neighbours, and to about 0.03 electron. In our tests an imbalance of under 0.2 electron followed the gradient poorly.", "Where the asymmetry is near 1, Vzz's sign and axis say little.", "The remaining notes are on the crystal's structure and ground state.", "Its volume ends 5% smaller than in the measured structure from which it began. The calculation leaves out thermal and zero-point expansion."]}, "run_times": {"this_property": ["r²SCAN+rVV10 single point with electric field gradients (62 atoms, 80 k-points): 23 s on 16 vCPUs (AMD EPYC).", "r²SCAN+rVV10 single point (62 atoms, 80 k-points): 64 s on 16 vCPUs (Intel Xeon).", "Together these used 23 vCPU-minutes."]}}